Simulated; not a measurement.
{"material": "amorphous Ta₅₈Si₂₅Hf₁₇ oxide", "nominal_atomic_percent": {"Hf": 5.17, "O": 69.6, "Si": 7.6, "Ta": 17.63}, "how_its_cells_were_made": "The learned potential PET-MAD-S 1.6 cooled 6 melts of about 102 atoms (starting temperature 4300 to 4500 K) at 95 to 99 K/ps, with its pressure corrected to DFT's, to 45% of their starting temperature, and then to 300 K in a few ps. VASP, in r²SCAN+rVV10 without spin, then relaxed each glass's atoms and volume at 0 K. Springs kept the hot anions from pairing. So fast a quench leaves more disorder than a real glass has, and the composition may really crystallise or unmix.", "cell": "Number 3 of 6. One cell's values scatter about the glass's.", "atoms_in_the_cell": {"Hf": 6, "O": 71, "Si": 7, "Ta": 18}, "structure": {"method": "A learned potential's quench, last relaxed in r²SCAN+rVV10 by our DFT code.", "cubic_cell_side_angstrom": 11.124, "positions_angstrom": {"Hf": [[7.19, 6.48, 4.23], [8.7, 9.81, 7.53], [0.86, 8.65, 6.55], [10.91, 6.2, 3.71], [2.45, 1.93, 2.65], [8.96, 3.39, 4.5]], "O": [[8.53, 7.12, 2.97], [1.96, 3.23, 7.1], [7.51, 4.29, 1.17], [2.18, 7.62, 5.5], [5.9, 7.03, 9.55], [7.29, 2.19, 4.88], [0.09, 4.42, 5.03], [10.59, 9.95, 1.46], [10.4, 8.25, 10.81], [5.01, 4.63, 2.12], [3.74, 7.07, 1.73], [7.67, 3.45, 9.47], [3.58, 5.66, 9.81], [6.17, 10.51, 3.63], [5.65, 0.58, 5.87], [10.45, 10.09, 6.52], [10.09, 0.94, 0.23], [4.57, 8.8, 5.65], [6.22, 2.31, 2.45], [4.43, 6.77, 7.5], [1.35, 9.15, 10.17], [3.58, 1.89, 1.02], [10.76, 8.31, 3.28], [9.84, 5.38, 7.78], [3.37, 10.49, 0.24], [4.85, 10.75, 9.32], [3.14, 9.75, 3.12], [1.7, 6.05, 3.33], [6.48, 9.32, 7.5], [7.13, 4.45, 3.71], [9.67, 4.68, 2.99], [1.49, 1.87, 4.7], [3.16, 1.26, 9.27], [7.92, 10.77, 5.91], [2.42, 4.75, 0.85], [10.65, 6.44, 1.62], [8.76, 7.79, 7.38], [2.79, 3.75, 3.53], [7.22, 8.26, 5.07], [10.69, 7.06, 5.72], [2.25, 9.72, 7.64], [1.08, 0.37, 9.77], [5.57, 4.65, 8.47], [9.74, 10.13, 9.24], [1.76, 3.73, 9.71], [8.09, 9.49, 1.49], [5.47, 8.93, 1.31], [1.29, 10.02, 4.93], [0.55, 2.63, 2.09], [1.13, 6.33, 10.33], [6.09, 0.22, 0.63], [6.98, 9.4, 10.32], [10.66, 0.02, 3.66], [5.95, 2.24, 7.78], [9.11, 2.15, 2.89], [8.46, 6.84, 0.48], [1.64, 8.59, 1.54], [8.51, 5.69, 5.56], [4.0, 1.34, 3.8], [5.37, 2.66, 10.29], [1.05, 0.93, 7.17], [3.08, 5.14, 5.68], [5.1, 6.46, 4.32], [0.35, 7.75, 8.27], [9.8, 4.49, 10.53], [10.7, 2.52, 8.75], [8.1, 0.57, 8.21], [3.79, 8.59, 9.54], [9.97, 1.84, 5.46], [8.47, 3.13, 7.01], [1.37, 0.29, 2.07]], "Si": [[4.84, 6.01, 8.89], [6.69, 9.81, 0.76], [9.45, 6.53, 6.67], [6.44, 3.9, 2.32], [2.19, 5.11, 10.4], [0.53, 7.73, 9.86], [6.14, 3.26, 9.01]], "Ta": [[0.18, 0.56, 5.53], [5.81, 1.18, 3.95], [9.55, 8.17, 1.59], [1.81, 3.77, 5.29], [10.84, 10.43, 10.62], [5.64, 8.9, 9.14], [2.79, 10.29, 9.3], [1.02, 9.73, 3.0], [10.49, 1.22, 2.08], [9.18, 5.23, 1.0], [1.48, 2.14, 8.62], [3.26, 5.4, 2.36], [6.16, 9.73, 5.47], [3.51, 9.0, 1.51], [3.87, 6.92, 5.71], [4.6, 1.04, 10.85], [9.35, 3.8, 8.68], [7.36, 1.46, 6.79]]}}, "density": {"method": "The volume that VASP's r²SCAN+rVV10 gave after the learned potential's quench.", "known_error": "It was 4% from the measured density (root mean square) in 45 oxide glasses and dense films.", "g_per_cm3": 6.83}, "thermal_conductivity": {"method": "Calculated by the harmonic theory of Allen and Feldman, in r²SCAN+rVV10 without spin, by our plane-wave PAW DFT code. That relaxed the cell's atoms again at its volume, to 0.003 eV/Å, and found its force constants by perturbation theory, at 500 eV and Γ. They were interpolated to 4×4×4 wavevectors, with the long-ranged forces of the Born charges. A mode's diffusivity sums its couplings to the others by the heat flux, and we gave that sum's delta function a Gaussian's standard deviation of 1.2 meV, which is four spacings of the lower half of the modes. The modes have Bose–Einstein statistics, and the structure is frozen at every temperature. Anharmonicity, the long free paths of sound waves, any electrons' heat and a film's interfaces are left out.", "known_error": "It usually reads low, and it failed its check on films. For about 55 bulk oxide glasses at room temperature, it gave a median 0.8 of the measured value, and 0.65 to 1.1 for eight in ten. About a quarter of those were measured as diffusivities, which we multiplied by our own heat capacities. For 19 oxide and nitride films the median was 0.8 too, but that range was 0.5 to 1.6, and it predicted the changes between one laboratory's films no better than assuming none. In–Zn and In–Ga–Zn oxides read 0.45 to 0.75, and no oxide of Hf or Zr could be checked. Other temperatures are nearly unchecked, and the cold values can be much lower still, as Si₃N₄'s was at 100 K.", "cautions": ["Some of these results are doubtful; see the notes after them."], "at_300_k_w_per_m_k": 0.703, "along_x_y_and_z_at_300_k_w_per_m_k": [0.657, 0.788, 0.664], "by_temperature_w_per_m_k": {"100 K": 0.372, "150 K": 0.493, "200 K": 0.583, "250 K": 0.651, "300 K": 0.703, "400 K": 0.773, "500 K": 0.816, "600 K": 0.842}, "notes_on_the_results": {"cautions": ["In this cell, some interpolated modes away from Γ are imaginary, and are left out."]}}, "dielectric_response": {"method": "Perturbation theory in r²SCAN+rVV10 by our DFT code, on a shifted 2×2×2 mesh, with the ions' part from the harmonic modes at Γ. One soft mode can dominate that part in a cell.", "known_error": "These weren't themselves checked against measurements. In 356 oxide cells both constants were a median 2% above those of a method in VASP, whose static constant erred by about 25% against measured oxides. That one was 1.6 to 1.8 times too high for five of nine films with much La or Zr, and only 0.4 to 0.6 of the four highest measured constants, those of Nb₂O₅, SrTa₂O₆, LaLuO₃ and a bismuth borate.", "electronic_dielectric_constant": 3.81, "static_dielectric_constant": 14.2, "mean_born_charges_e": {"Hf": 5.33, "O": -2.28, "Si": 3.99, "Ta": 5.64}}, "run_times": ["r²SCAN+rVV10 relaxation, perturbation theory with a field and Allen–Feldman sums in our DFT code (102 atoms): 884 s on 16 vCPUs (AMD EPYC)."]}